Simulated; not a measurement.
{"property": "capture of carriers at a defect's level", "host": "monoclinic HfO₂", "formula": "HfO2", "space_group": "P2_1/c", "defect": "C on a site of O next to In on a site of Hf", "symbol": "C_O–In_Hf", "level": "(-1/-2)", "lies_on": "site 2 of O's 2 kinds (3 Hf at a mean 2.08 Å in the crystal)", "method": "Every value is calculated by DFT, and not measured, in our plane-wave PAW DFT code. Each is under its method's name: the screened hybrid HSE06; DD-r²SCAN, which is r²SCAN with a share of 1/ε∞ = 0.22 of unscreened exact exchange; the middle-range hybrid HISS; or plain r²SCAN, whose gap is too narrow. The cell has 144 sites, on r²SCAN's lattice, with one mean-value k-point and smooth cutoffs centred on 510 eV (HSE06 and HISS) and 540 eV (DD-r²SCAN and r²SCAN). Each charge's start came from a search of many sites, shapes and spins in r²SCAN and HSE06, on an earlier build. HSE06 relaxed those starts. To find two states that a downhill path joins, one charge's structure is then given the other charge and relaxed. Each method relaxed both states at those spins, and followed each along the line through the minima, with closed shells kept unpolarised. Lower electronic states were searched for at both minima's structures, and not at the other points. The points take a looser SCF tolerance than the default, which moved a test's energy by under 0.2 meV. Where the carrier leaves its orbital on the defect, the difference of the two curves is extended as a straight line. Levels have Kumagai and Oba's correction (Phys. Rev. B 89, 195205), and count from that method's own band edges. The ions beyond the cell are added, as a second vibration that a point charge displaces, to the relaxation energies, Huang–Rhys factors, light, barriers and cross-sections. Cross-sections follow Alkauskas, Yan and Van de Walle (Phys. Rev. B 90, 075202), on each method's anharmonic curves. All take HSE06's electron–phonon coupling with the bands within 26 meV of the edge, uncorrected for the cell's charge, and a point charge's Sommerfeld factor at HSE06's harmonic mean mass. That analysis is by our own code. There is no spin–orbit coupling, dispersion term, vibrational entropy or narrowing of the gap by vibrations.", "lab_check": {"result": "This kind missed most of the marks that were set before it was compared with measurements. Only its levels passed. The figures are HSE06's, mostly for Si, Ge and GaN, and no gate oxide or silicon nitride was checked.", "levels": "Passed in HSE06 and DD-r²SCAN, and missed in the other two. 55 of 57 were found, and missed by 0.13 eV on average (10% of the gap), and by up to 0.67. DD-r²SCAN's missed by 0.13, HISS's by 0.18 and r²SCAN's by 0.28. Differences within a host missed by 0.14 eV, which is 90% of their mean size, though those over 0.2 eV had the right sign in 93% of pairs. The only three in oxides (Ga₂O₃ and ZnO) were all about 0.4 eV too shallow (34 to 71% of their depth). HSE06's gaps of GaN and AlN are 8% too narrow, and the other hybrids' 5 to 16% too wide. Oxides' gaps may be further off.", "relaxation_energies": "Missed. 20 were too large by 0.17 eV on average (53% of the measured mean), as an offset and not a factor, and the other hybrids' were larger still. In GaN about 0.07 eV of that comes from how the measured ones are defined. Changes within a host were good to 28%, and those over 0.1 eV had the right sign in 96% of pairs. Ten phonon energies were 37% too low, largely as they leave out the ions beyond the cell.", "light": "Missed. All 16 energies were too low, by 0.45 eV on average (17%; DD-r²SCAN's missed by 12% and HISS's by 11%) and by up to 1.3 in ZnO, though changes over 0.2 eV within a host all had the right sign. Ten widths in GaN were within 11% on average, but their order was unreliable.", "cross_sections": "Missed badly. 30 of 44 got a value. The 16 that release under three times their relaxation energy were off by a median factor of 10, and by up to 10⁵. The other 14 were off by a median factor of about 6,000, and by up to 10¹⁰ or more, nearly all too low, as were all 7 at attractive centres.", "barriers": "Missed. The cross-sections' own had a value for only 11, which missed by 0.02 eV on average, or as much as their size. Of the 16 classical barriers on the curves, 8 were under 0.1 eV, and the rest were 0.12 to 2.3 eV. So a high barrier or a small cross-section here doesn't show that the real capture is slow."}, "known_error": "A random sample, of 69 levels of 25 defects, was repeated in HSE06 in a cell about twice as large, at one k-point. In gaps over 2 eV the levels moved by 0.3% of the gap on average, the relaxation energies by 1.5% of their mean and the barriers by 5% of theirs. In narrower gaps those were 1.3%, 7% and 27%, the last mostly in a few cases. Cross-sections typically moved under twofold, but at worst by over 10⁵ (in Ge). By the later, fuller set of those repeats, about one in nine distances between the minima, and one in seven Huang–Rhys factors, moved by 10% or more. Searching 26 crossings in all coordinates changed their barriers by about 20% of their mean, and lowered 5 by over 0.1 eV. In a small cell, VASP's HSE06 repeated 172 sums of the two relaxation energies to 0.3% of their mean in the wider gaps, and to 0.5% in the narrower. In one more it ended in another electronic state, and was 55% higher. A barrier that rests on an extended curve is rough. Searching 61 defects again, with three times the random moves, found a lower state at 7 of their 183 stable charges (4%).", "definitions": "Q is the mass-weighted distance along the straight line from the higher charge's minimum (x = 0) to the lower's (x = 1). A charge's relaxation energy is its energy at the other's structure above its own minimum. Its phonon energy is from the cell's curvature along Q about that minimum, and its Huang–Rhys factor counts the phonons in its relaxation. A barrier on the curves is the least classical energy at which the two states meet, with the carrier at its band's edge. Tunnelling or a crossing off the line can make a real activation energy far lower, and a repulsive centre's field adds to it. Marcus's is (released − λ)²/4λ, for the mean relaxation energy λ, where the two are within twofold. A capture is inverted if it releases more than the final charge's relaxation energy. Light's energies are vertical ones, between the level and that band's edge. They're given where they lie in the gap and both charges keep the carrier on the defect, and don't show that it glows. A width is at half height, for a Gaussian. It takes one vibration along the line for all those in the cell, and so is narrower than they would give wherever soft and stiff ones both take part. A cross-section is for direct capture by many phonons alone, into one final structure, and is the coefficient over √(3kT/m), with the density-of-states mass. It leaves out capture through excited or hydrogen-like states, other vibrations, Auger capture and light, so a real one can be far larger. The carrier is taken to be in its band, though many oxides trap holes by themselves. A host's atom between the sites, with an empty site beside it, has sometimes just swung aside by about 1 Å, with its bonds whole. A small v is a vacancy.", "notes_with_values_in_HSE06_unless_they_name_another_method": ["In this host HSE06 traps a hole with no defect, about 0.11 eV from its band's edge. So a defect binds one only by as much as its level is deeper than that.", "Some of these results are doubtful; see the notes after them."], "band_gap_eV": {"HSE06": 5.72, "DD-r²SCAN": 6.58, "HISS": 6.58, "r²SCAN": 4.59}, "level_above_valence_band_eV": {"HSE06": 3.49, "DD-r²SCAN": 4.01, "HISS": 4.2, "r²SCAN": 2.71}, "distance_between_the_minima_u½Å": {"HSE06": 2.52, "DD-r²SCAN": 2.54, "HISS": 2.52, "r²SCAN": 2.51}, "longest_move_of_an_atom_Å": {"HSE06": 0.13, "DD-r²SCAN": 0.13, "HISS": 0.13, "r²SCAN": 0.13}, "part_of_each_relaxation_energy_from_ions_beyond_the_cell_eV": 0.28, "states": [{"charge": -1, "net_spin_μB": 2, "structure_in_HSE06": "One C lies on a 3-fold site of O, with 1 In at 2.09 Å, 2 Hf at 2.20 to 2.33 Å and 3 O at 2.68 to 2.84 Å. One In lies on a 7-fold site of Hf, with 1 C at 2.09 Å and 6 O at 2.12 to 2.59 Å. Those two atoms are 2.09 Å apart.", "relaxation_energy_eV": {"HSE06": 1.02, "DD-r²SCAN": 1.06, "HISS": 1.09, "r²SCAN": 0.96}, "phonon_energy_meV": {"HSE06": 31, "DD-r²SCAN": 32, "HISS": 33, "r²SCAN": 30}, "Huang_Rhys_factor": {"HSE06": 27.0, "DD-r²SCAN": 28.0, "HISS": 28.0, "r²SCAN": 26.0}}, {"charge": -2, "net_spin_μB": 1, "structure_in_HSE06": "One C lies on a 3-fold site of O, with 1 In at 2.08 Å, 2 Hf at 2.09 to 2.17 Å and 1 O at 2.69 Å. One In lies on a 7-fold site of Hf, with 1 C at 2.08 Å and 6 O at 2.11 to 2.66 Å. Those two atoms are 2.08 Å apart.", "relaxation_energy_eV": {"HSE06": 1.05, "DD-r²SCAN": 1.09, "HISS": 1.12, "r²SCAN": 0.99}, "phonon_energy_meV": {"HSE06": 32, "DD-r²SCAN": 33, "HISS": 34, "r²SCAN": 31}, "Huang_Rhys_factor": {"HSE06": 27.0, "DD-r²SCAN": 28.0, "HISS": 28.0, "r²SCAN": 26.0}}], "electron_capture": {"reaction": "C_O–In_Hf(-1) + e⁻ → C_O–In_Hf(-2)", "centre": "repulsive", "energy_released_eV": {"HSE06": 2.23, "DD-r²SCAN": 2.57, "HISS": 2.38, "r²SCAN": 1.88}, "Marcus's_barrier_eV": {"HSE06": 0.35, "DD-r²SCAN": 0.52, "HISS": 0.36, "r²SCAN": 0.21}, "emitted_light_eV": {"HSE06": 1.19, "DD-r²SCAN": 1.48, "HISS": 1.26, "r²SCAN": 0.88}, "its_width_at_0_K_eV": {"HSE06": 0.51, "DD-r²SCAN": 0.52, "HISS": 0.53, "r²SCAN": 0.5}, "absorbed_light_that_frees_the_carrier_eV": {"HSE06": 3.25, "DD-r²SCAN": 3.63, "HISS": 3.47, "r²SCAN": 2.83}, "direct_multiphonon_cross_section_at_300_K_cm²": {"HSE06": 7e-21, "DD-r²SCAN": 1.6e-22, "HISS": 4.6e-21, "r²SCAN": 1.7e-19}, "its_range_among_the_hybrids_in_decades": 1.6, "in_HSE06": {"coupling_eV_per_u½Å": 0.011, "coupling_taken_at": "C_O–In_Hf(-2)", "Sommerfeld_factor_at_300_K": 0.009, "coefficient_at_300_K_cm³_per_s": 6.6e-14, "cross_section_cm²": {"150 K": 3.2e-22, "450 K": 6e-20}, "its_activation_energy_near_300_K_eV": 0.13}}, "hole_capture": {"reaction": "C_O–In_Hf(-2) + h⁺ → C_O–In_Hf(-1)", "centre": "attractive", "energy_released_eV": {"HSE06": 3.49, "DD-r²SCAN": 4.01, "HISS": 4.2, "r²SCAN": 2.71}, "barrier_on_the_curves_eV": {"DD-r²SCAN": "over 2.5", "HISS": "over 2.5"}, "Marcus's_barrier_eV": {"HSE06": 1.45, "DD-r²SCAN": 2.02, "HISS": 2.16, "r²SCAN": 0.77}, "emitted_light_eV": {"HSE06": 2.47, "DD-r²SCAN": 2.95, "HISS": 3.11, "r²SCAN": 1.75}, "its_width_at_0_K_eV": {"HSE06": 0.5, "DD-r²SCAN": 0.51, "HISS": 0.52, "r²SCAN": 0.49}, "absorbed_light_that_frees_the_carrier_eV": {"HSE06": 4.53, "DD-r²SCAN": 5.1, "HISS": 5.32, "r²SCAN": 3.7}, "doubts_on_the_cross_section": "In HSE06 the capture releases over three times its relaxation energy, where one vibration gives far too little, and other routes usually take over. An attractive centre often captures much faster through its hydrogen-like states.", "direct_multiphonon_cross_section_at_300_K_cm²": {"HSE06": "under 1e-24", "DD-r²SCAN": "under 1e-24", "HISS": "under 1e-24", "r²SCAN": 4.2e-23}, "in_HSE06": {"coupling_eV_per_u½Å": 0.002, "coupling_taken_at": "C_O–In_Hf(-1)", "Sommerfeld_factor_at_300_K": 30.0}}, "agreement_between_methods": {"the_level_lies": {"in the gap's upper half": "HSE06, DD-r²SCAN, HISS and r²SCAN"}, "the_lower_barrier_on_the_curves_is": {"the electron's": "HSE06, DD-r²SCAN, HISS and r²SCAN"}, "the_electron's_capture_is": {"inverted": "HSE06, DD-r²SCAN, HISS and r²SCAN"}, "the_hole's_capture_is": {"inverted": "HSE06, DD-r²SCAN, HISS and r²SCAN"}, "range_of_λ_among_the_hybrids_as_percent_of_its_mean": 7}, "atoms_in_HSE06": {"orbital_that_takes_the_carrier": "By Löwdin's projections at x = 0.5 and one k-point, which can make like atoms differ, it has 61% on C1 (mostly p), 13% on Hf2 (mostly d) and 8% on Hf1 (mostly d), and 2% on the half of the atoms that is furthest from the defect.", "bonds_and_near_distances_that_change_most_Å_from_-1_to_-2": ["Hf2–C1 2.328 → 2.173", "Hf1–O9 2.135 → 2.269", "Hf1–C1 2.196 → 2.087", "Hf2–O10 2.100 → 2.201", "O6–In1 2.594 → 2.657", "Hf1–O8 2.215 → 2.278"], "columns": "atom | place at x = 0, in Å from the defect's middle | move to x = 1, in Å | moments at x = 0 and 1, in μB | Bader charges likewise", "nearest_atoms": ["C1 | 0.57 0.82 -0.32 | -0.06 0.11 -0.03 | 1.26 0.59 | -1.04 -1.42", "O1 | 1.24 -1.86 0.64 | 0.01 0.01 0.00 | 0.02 0.01 | -1.34 -1.34", "O2 | -1.27 -2.16 -1.22 | 0.01 0.02 -0.01 | 0.00 0.00 | -1.39 -1.39", "O3 | -1.70 -2.27 1.47 | 0.02 0.02 -0.02 | 0.00 0.00 | -1.39 -1.39", "Hf1 | 2.42 2.00 -0.20 | -0.09 -0.06 0.02 | 0.13 0.09 | 2.67 2.61", "O4 | 0.18 -0.06 2.35 | -0.04 -0.06 0.09 | 0.04 0.00 | -1.34 -1.35", "O5 | -2.21 0.49 1.28 | -0.01 0.01 0.01 | 0.01 0.01 | -1.40 -1.40", "Hf2 | -0.14 1.54 -2.42 | 0.03 -0.04 0.06 | 0.18 0.06 | 2.71 2.63", "O6 | -1.79 0.51 -1.54 | -0.11 0.01 -0.03 | 0.04 0.01 | -1.39 -1.39", "O7 | 1.61 2.61 -2.09 | 0.03 -0.01 -0.04 | 0.01 0.01 | -1.36 -1.37", "O8 | 3.50 3.01 1.44 | -0.01 0.00 0.01 | 0.00 0.00 | -1.41 -1.41", "O9 | 3.95 3.10 -1.20 | 0.03 0.00 -0.01 | 0.01 0.00 | -1.41 -1.42", "O10 | -0.77 3.00 -3.79 | -0.02 0.02 -0.01 | 0.01 0.00 | -1.40 -1.41"]}, "curves_in_HSE06": {"columns": "x | Q in u½Å | the cell's energy in eV above its own minimum, of C_O–In_Hf(-1) | of C_O–In_Hf(-2). Brackets mark a point that the curve leaves out, as one charge's electrons are changing their state there or before it, and a dash one that wasn't obtained.", "points": ["-1.82 | -4.59 | 2.608 | –", "-1.35 | -3.40 | 1.406 | (3.900)", "-0.89 | -2.24 | 0.604 | 2.672", "-0.43 | -1.09 | 0.142 | 1.557", "0.00 | 0.00 | 0.000 | 0.764", "0.25 | 0.63 | 0.047 | 0.432", "0.50 | 1.26 | 0.185 | 0.193", "0.75 | 1.89 | 0.415 | 0.048", "1.00 | 2.52 | 0.735 | 0.000", "1.43 | 3.60 | 1.482 | 0.142", "1.87 | 4.73 | 2.539 | 0.603", "2.33 | 5.87 | 3.878 | 1.403", "2.80 | 7.07 | 5.541 | 2.602"]}, "host_crystal": {"primitive_cell_Å": ["5.1136 0.0000 -0.0068", "0.0000 5.1816 0.0000", "-0.8647 0.0000 5.2237"], "supercell_matrix": [[-1, 2, -1], [1, 2, 1], [2, -1, -1]], "nearest_image_Å": 12.4, "means_over_directions_in_r²SCAN": {"optical_permittivity": 4.55, "static_permittivity": 17.6, "mean_longitudinal_optical_phonon_meV": 83}, "masses_of_one_band_and_valley_in_HSE06": {"electron": {"density_of_states": 1.6, "harmonic_mean": 1.3}, "hole": {"density_of_states": 3.1, "harmonic_mean": 2.7}}}, "notes_on_the_results": {"notes_with_values_in_HSE06_unless_they_name_another_method": ["C_O–In_Hf(-1) is never the lowest charge (a negative U), by at least 0.14 eV: 0 and -3 are equal at 3.29 eV from the valence band's edge, though their lowest states and its own aren't all on one kind of site.", "In the search for starts C_O–In_Hf(-1) had another spin within 0.1 eV, so its spin is undecided.", "This C_O–In_Hf(-2) lies 0.31 eV above the lowest that was found at that charge, which lies on site 1 of O's 2 kinds (4 Hf at a mean 2.20 Å in the crystal). The level between the two charges' lowest states, which needs a change of site, is at 3.17 eV from the valence band's edge.", "C_O–In_Hf(-2) is never the lowest charge (a negative U), by at least 0.02 eV: 0 and -3 are equal at 3.29 eV from the valence band's edge, though their lowest states and its own aren't all on one kind of site."]}, "run_times": ["HSE06 relaxation and search for lower electronic states in our DFT code, 4 runs (144 atoms): 43 to 52 s each on one H100.", "HSE06 in our DFT code: both charges' relaxations, the points of both curves, and the searches for lower electronic states (144 atoms): 353 s on one H100.", "HSE06 relaxation of the perfect supercell, and band edges in the primitive cell, in our DFT code (144 atoms): 19 s on one H200.", "HSE06 electron–phonon couplings with the band edges in our DFT code (144 atoms): 224 s on one H100.", "DD-r²SCAN in our DFT code: both charges' relaxations, the points of both curves, and the searches for lower electronic states (144 atoms): 413 s on one H100.", "DD-r²SCAN relaxation of the perfect supercell, and band edges in the primitive cell, in our DFT code (144 atoms): 17 s on one H200.", "HISS in our DFT code: both charges' relaxations, the points of both curves, and the searches for lower electronic states (144 atoms): 484 s on one H100.", "HISS relaxation of the perfect supercell, and band edges in the primitive cell, in our DFT code (144 atoms): 49 s on one H200.", "r²SCAN in our DFT code: both charges' relaxations, the points of both curves, and the searches for lower electronic states (144 atoms): 1,916 s on 32 vCPUs (Intel Xeon 6975P-C).", "r²SCAN relaxation of the perfect supercell, and band edges in the primitive cell, in our DFT code (144 atoms): 20 s on 32 vCPUs (AMD EPYC)."]}